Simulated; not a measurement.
{"formula": "LaIrZnGe2", "space_group": "I-4m2", "property": "Mössbauer parameters", "of": {"nucleus": "193Ir"}, "method": {"name": "r²SCAN", "program": "dft", "known_error": "These runs use's own PAW data, which differ from the ground state's."}, "notes": ["Spin–orbit coupling is left out, which can move the gradients at and beside Ir. In our tests it moved some heavy elements' by next to nothing, and Bi's in Bi₂Se₃ by over half."], "values": {"sites": {"Ir": {"isomer_shift_mm_per_s": -0.47, "quadrupole_splitting_mm_per_s": -1.21, "Vzz_1e21_V_per_m2": -7.84, "asymmetry": 0, "Vzz_axis": "along c"}}}, "structure": {"cell": {"a": 4.197, "c": 10.77}, "sites": [["La", "2a", 0, 0, 0], ["Ir", "2c", 0, 0.5, 0.25], ["Zn", "2d", 0, 0.5, 0.75], ["Ge", "4e", 0, 0, 0.3785]], "relaxed_in": "r²SCAN", "starting_structure": "a calculated one from the Alexandria database"}, "ground_state": {"method": "r²SCAN", "program": "dft", "energy_above_hull_meV_per_atom": 102, "magnetic_order": "none"}, "notes_on_the_results": {"notes": ["The parameters are for atoms at rest. Velocities are for the γ ray of 73 keV. The splitting has the sign of eQVzz, for the ground level's tabulated quadrupole moment Q of +751 mb (Stone, IAEA, INDC(NDS)-0833, 2021).", "By Löwdin's projections in the DFT code, Ir's d orbitals hold 8.21 electrons, and dxy + dx²−y² − (dxz + dyz)/2 − dz² is +0.13, with z along the axis of Vzz. These counts move charge from anions to cations, so they compare only between sites with like neighbours, and to about 0.03 electron. A positive imbalance makes Vzz more positive, but uneven p orbitals, which aren't counted, often outweigh it.", "The isomer shift is against Ir metal, from the density at the nucleus by a straight line that is fitted to the measured shifts of 7 sites. So few sites make the known error itself unsure, and five of them are complex ions, which we calculated in salts of our own choice.", "The remaining notes are on the crystal's structure and ground state.", "The crystal lies 102 meV per atom above another structure of this formula, one from our own calculations in space group P4/nmm."]}, "run_times": {"this_property": ["r²SCAN single point with electric field gradients (5 atoms, 4,000 k-points): 57 s on 4 vCPUs (Intel Xeon).", "r²SCAN single point with electric field gradients on a coarser k-mesh as a check (5 atoms, 1,944 k-points): 23 s on 4 vCPUs (Intel Xeon).", "r²SCAN single point (5 atoms, 864 k-points): 27 s on 4 vCPUs (Intel Xeon).", "Together these used 7.1 vCPU-minutes."]}}